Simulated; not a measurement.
{"formula": "CrMnRhGa", "space_group": "F-43m", "property": "relaxed structure and formation energy", "method": {"name": "r²SCAN", "program": "dft", "known_error": "On magnetic metals in our tests, it missed measured formation enthalpies by 0.08 eV per atom and volumes by 2% on average. Its competing phases and elements may have used any of our builds. Put on one zero, their energies agreed within 0.13 meV per atom in nine of ten, but about one magnetic run in fifty ended in another state."}, "notes": ["A learned potential took the relaxation's first steps, and DFT finished it. No distortion of lower symmetry was looked for, except any that an order of spins or orbitals brings, so the crystal may be unstable against one.", "The hull is built from a list of measured and predicted phases of these elements, in the same method. Most of those were relaxed by a learned potential and then loosely by DFT, which in a few left the potential's cell as it was.", "In our tests the cohesive energies of 22 transition metals missed by 0.4 eV per atom on average, and a compound carries its elements' errors in proportion.", "The states at the Fermi level are averaged over about 0.1 eV.", "Our list of phases has no other structure of this formula, so none was compared.", "r²SCAN puts the magnetic metals Cr, Fe and Co too low in energy beside many of their compounds, so one that has been made can seem unstable, most of all where that element is among its competing phases. In our tests, the formation energies of CoSb, Co₂P, Zr₂Co, HfCo₂, FeGe, FeSi and Cr₃Si lay about 0.1 to 0.2 eV per atom above measured ones, but those of Pt's alloys with Cr or Fe (CrPt₃, FePt, FePt₃ and Fe₃Pt) lay about as far below.", "r²SCAN can give a metal moments that are too large, or that the real one lacks, and can choose the wrong order."], "values": {"formation_energy_eV_per_atom": -0.442, "energy_above_hull_meV_per_atom": 0, "cohesive_energy_eV_per_atom": 4.19, "band_gap_eV": 0.0, "states_at_fermi_level_per_eV_per_atom": 0.37, "unenhanced_sommerfeld_coefficient_mJ_per_K2_per_mol_of_atoms": 0.87, "density_g_per_cm3": 8.41, "volume_Å3_per_atom": 13.8, "magnetic_order": "ferrimagnetic", "kind_of_order_is_decided_in_this_method": true, "net_moment_μB_per_formula_unit": 1.05, "dimensions_of_bonding": 3, "is_polar": false, "nearest_neighbours_Å": {"Cr–Ga": 2.62, "Mn–Rh": 2.62}, "neighbours": {"Cr": "4 Ga at 2.62 Å, 4 Mn at 2.62 Å and 6 Rh at 3.02 Å", "Mn": "4 Rh at 2.62 Å, 4 Cr at 2.62 Å and 6 Ga at 3.02 Å", "Rh": "4 Mn at 2.62 Å, 4 Ga at 2.62 Å and 6 Cr at 3.02 Å", "Ga": "4 Cr at 2.62 Å, 4 Rh at 2.62 Å and 6 Mn at 3.02 Å"}, "lowest_mixture_of_other_formulas": [{"formula": "MnRh3Ga2", "space_group": "P-3m1", "share_of_atoms": 0.5, "formation_energy_eV_per_atom": -0.729, "structure_is_by_analogy": true}, {"formula": "Mn2CrGa", "space_group": "Fm-3m", "share_of_atoms": 0.333, "formation_energy_eV_per_atom": -0.153, "structure_is_by_analogy": true}, {"formula": "Cr", "share_of_atoms": 0.167}], "energy_above_that_mixture_meV_per_atom": -27}, "structure": {"cell": {"a": 6.044}, "sites": [["Cr", "4a", 0, 0, 0], ["Mn", "4c", 0.25, 0.25, 0.25], ["Rh", "4b", 0.5, 0.5, 0.5], ["Ga", "4d", 0.75, 0.75, 0.75]], "relaxed_in": "r²SCAN", "before_relaxation": {"source": "a calculated one from the Alexandria database", "space_group": "F-43m", "cell": {"a": 6.025}, "sites": [["Cr", "4a", 0, 0, 0], ["Mn", "4c", 0.25, 0.25, 0.25], ["Rh", "4b", 0.5, 0.5, 0.5], ["Ga", "4d", 0.75, 0.75, 0.75]]}}, "notes_on_the_results": {"notes": ["The formation energy is relative to antiferromagnetic bcc Cr, antiferromagnetic δ-Mn (lower in r²SCAN than its usual form), fcc Rh and α-Ga."]}, "run_times": {"relaxation_and_ground_state": ["The learned potential PET-OMat, first guess at the structure, which DFT may not use (4 atoms): 10 s on 4 vCPUs (AMD EPYC).", "r²SCAN single point, 7 runs (spin-polarised): from 7 s (4 atoms, 6×6×6 k-mesh) to 20 s (8 atoms, 512 k-points, light settings) on 4 vCPUs (AMD EPYC), summing to 84 s.", "r²SCAN single point, 3 runs (16 atoms, 256 k-points, spin-polarised, light settings): 12 to 16 s each on 16 vCPUs (AMD EPYC), summing to 43 s.", "r²SCAN relaxation, 2 runs (4 atoms, 9×9×9 k-mesh, spin-polarised): 10 s (4 steps) and 15 s (5 steps) on 4 vCPUs (AMD EPYC).", "r²SCAN relaxation, 3 runs (spin-polarised): from 13 s (8 atoms, 392 k-points, 6 steps) to 15 s (4 atoms, 16×16×16 k-mesh, 5 steps) on 16 vCPUs (AMD EPYC), summing to 42 s.", "r²SCAN single point with band energies (4 atoms, 16×16×16 k-mesh, bands at 132 k-points, spin-polarised): 30 s on 4 vCPUs (AMD EPYC).", "Together these used 33 vCPU-minutes."]}}